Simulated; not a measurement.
{"material": "Ba(110) on C(111) (diamond structure)", "family": "metal films on covalent crystals", "design": {"metal": "Ba(110)", "substrate": "diamond(111)"}, "interface": "Ba(110) on C(111) (diamond structure)", "metal_structure": "bcc", "model": "A clean film on a clean face, at 0 K. It is strained to a common cell with at least six of its atoms to a layer, and never to a smaller one or a multiple of that, even where the two lattices match, so it usually meets the face at many different sites. The work of adhesion is the work to part them, or twice the metal's surface energy if that is less. The contact angle follows from it by the Young–Dupré equation.", "method": "r²SCAN+rVV10 with PAW at 450 eV, in the DFT code. The learned potential PET-MAD searched for the face's reconstruction and the film's placing, and DFT relaxed the lowest that it found, with the ceramic's lower half held and the film's outer layers rigid. There is no dipole correction. The ceramic's surface energy is for a slab 32 Å thick, with four times the layers of the one under the film and all its atoms free, by r²SCAN+rVV10, with its own PAW datasets and a smooth cutoff centred on 450 eV, with a dipole correction and 0.05 eV of smearing. A slab half as thick gives the same within 1%. Each material's crystal, the ceramic's surface energy, the metal's and an insulator's band edges were calculated once beforehand, and aren't among this design's timed runs. The crystals and edges are from the DFT code, and a surface energy whose method isn't given above is from the DFT code.", "check_against_measurements": {"summary": "This method failed its check. The work of adhesion was compared with published wetting, mostly read at second hand. Nearly all is of liquid drops, whose works were divided by 0.78, the median ratio of the liquids' measured tensions to the calculated surface energies. On 27 pairs, changes were 0.65 J/m² off, where 0.45 was allowed and predicting none gives 0.61, and the values were 0.7 J/m² too high on average, perhaps because the measured faces were oxidised. Changes of metal on one crystal were 0.44 off, against 0.70, and changes of crystal 0.92, against 0.36. The angle was not scored, and the height and the barrier are unchecked. Only six of the listed crystals were compared, and no film of Sb, Bi or a compound.", "properties": {}}, "caution": "Some of these results are doubtful; see the notes after them.", "work_of_adhesion_J_per_m2": 0.8, "work_to_part_J_per_m2": 1.47, "work_to_part_before_sides_relax_J_per_m2": 1.7, "work_to_part_by_PET_MAD_J_per_m2": 1.13, "given_back_as_sides_relax_J_per_m2": {"film": 0.14, "ceramic": 0.1}, "contact_angle_degrees": 0, "metal_surface_energy_J_per_m2": 0.4, "ceramic_surface_energy_mean_of_both_faces_J_per_m2": 4.15, "first_layer_above_highest_ceramic_atom_angstrom": 2.14, "first_layer_to_nearest_ceramic_atom": {"Ba–C": {"least_angstrom": 2.78, "mean_angstrom": 2.84, "film_atoms": 6, "film_atoms_near_the_least": 6, "near_means_within_angstrom": 0.35}}, "in_the_top_angstrom_of_a_cell_of_the_bare_face": "4 C", "area_angstrom2": 109.6, "film_principal_strains": [0.0253, 0.0046], "angle_as_laid_between_film_shortest_in_plane_bond_and_face_shortest_repeat_degrees": 30.0, "k_mesh": [3, 2, 1], "electron_barrier_with_HSE06_edges_eV": 3.39, "ceramic_HSE06_gap_on_its_mesh_eV": 5.34, "barrier_range_over_the_middle_atoms_eV": 0.44, "barrier_definition": "The bulk's HSE06 conduction edge, lined up on the electrostatic potential at the slab's middle atoms, less the slab's r²SCAN+rVV10 Fermi level. The range is the span of those atoms' line-ups. That span is between single sites of a thin, relaxed slab, and isn't the mean's error. In 173 test designs the innermost atoms alone moved the mean by at most about 0.25 eV.", "bulk_HSE06_and_r2SCAN_edges_seconds_on_16_CPUs": 7, "structure_relaxed_by_PET_MAD": {"cell_angstrom": [[7.548, 4.358, 0.0], [-2.516, 13.073, 0.0], [0.0, 0.0, 31.026]], "elements": ["C", "C", "C", "C", "C", "C", "C", "C", "C", "C", "C", "C", "C", "C", "C", "C", "C", "C", "C", "C", "C", "C", "C", "C", "C", "C", "C", "C", "C", "C", "C", "C", "C", "C", "C", "C", "C", "C", "C", "C", "C", "C", "C", "C", "C", "C", "C", "C", "C", "C", "C", "C", "C", "C", "C", "C", "C", "C", "C", "C", "C", "C", "C", "C", "C", "C", "C", "C", "C", "C", "C", "C", "C", "C", "C", "C", "C", "C", "C", "C", "C", "C", "C", "C", "C", "C", "C", "C", "C", "C", "C", "C", "C", "C", "C", "C", "C", "C", "C", "C", "C", "C", "C", "C", "C", "C", "C", "C", "C", "C", "C", "C", "C", "C", "C", "C", "C", "C", "C", "C", "C", "C", "C", "C", "C", "C", "C", "C", "C", "C", "C", "C", "C", "C", "C", "C", "C", "C", "C", "C", "C", "C", "C", "C", "C", "C", "C", "C", "C", "C", "C", "C", "C", "C", "C", "C", "C", "C", "C", "C", "Ba", "Ba", "Ba", "Ba", "Ba", "Ba", "Ba", "Ba", "Ba", "Ba", "Ba", "Ba", "Ba", "Ba", "Ba", "Ba", "Ba", "Ba", "Ba", "Ba", "Ba", "Ba", "Ba", "Ba"], "positions_angstrom": [[1.83, 7.659, 5.502], [3.088, 9.838, 5.502], [4.346, 12.017, 5.502], [5.604, 14.196, 5.502], [-0.686, 12.017, 5.502], [0.572, 14.196, 5.502], [4.346, 3.302, 5.502], [5.604, 5.48, 5.502], [6.862, 7.659, 5.502], [0.572, 5.48, 5.502], [4.442, 7.604, 6.195], [5.7, 9.783, 6.195], [-0.59, 7.604, 6.195], [0.668, 9.783, 6.195], [1.926, 11.962, 6.195], [3.184, 14.141, 6.195], [4.442, 16.32, 6.195], [0.668, 1.068, 6.195], [1.926, 3.247, 6.195], [3.184, 5.425, 6.195], [0.605, 6.915, 5.5], [1.863, 9.094, 5.5], [3.121, 11.272, 5.5], [4.379, 13.451, 5.5], [-1.911, 11.272, 5.5], [-0.653, 13.451, 5.5], [3.121, 2.557, 5.5], [4.379, 4.736, 5.5], [5.637, 6.915, 5.5], [-0.653, 4.736, 5.5], [3.016, 6.975, 6.2], [4.274, 9.154, 6.2], [5.532, 11.333, 6.2], [-0.758, 9.154, 6.2], [0.5, 11.333, 6.2], [1.758, 13.512, 6.2], [3.016, 15.691, 6.2], [6.79, 4.796, 6.2], [0.5, 2.618, 6.2], [1.758, 4.796, 6.2], [-0.063, 7.299, 7.734], [1.195, 9.478, 7.734], [2.453, 11.657, 7.734], [3.711, 13.836, 7.734], [4.969, 16.015, 7.734], [1.195, 0.762, 7.734], [2.453, 2.941, 7.734], [3.711, 5.12, 7.734], [4.969, 7.299, 7.734], [6.227, 9.478, 7.734], [2.553, 7.242, 7.754], [3.811, 9.421, 7.754], [5.069, 11.6, 7.754], [-1.221, 9.421, 7.754], [0.037, 11.6, 7.754], [1.295, 13.778, 7.754], [2.553, 15.957, 7.754], [6.327, 5.063, 7.754], [0.037, 2.884, 7.754], [1.295, 5.063, 7.754], [-1.258, 6.537, 8.259], [-0.0, 8.715, 8.259], [1.258, 10.894, 8.259], [2.516, 13.073, 8.259], [3.774, 15.252, 8.259], [0.0, 0.0, 8.259], [1.258, 2.179, 8.259], [2.516, 4.358, 8.259], [3.774, 6.537, 8.259], [5.032, 8.715, 8.259], [1.258, 6.537, 8.259], [2.516, 8.715, 8.259], [3.774, 10.894, 8.259], [5.032, 13.073, 8.259], [-1.258, 10.894, 8.259], [-0.0, 13.073, 8.259], [3.774, 2.179, 8.259], [5.032, 4.358, 8.259], [6.29, 6.537, 8.259], [-0.0, 4.358, 8.259], [-1.261, 6.539, 9.914], [-0.003, 8.718, 9.914], [1.254, 10.896, 9.912], [2.514, 13.077, 9.912], [3.77, 15.254, 9.913], [-0.003, 0.001, 9.912], [1.256, 2.182, 9.911], [2.512, 4.36, 9.913], [3.771, 6.539, 9.914], [5.028, 8.718, 9.914], [1.249, 6.544, 9.744], [2.506, 8.72, 9.744], [3.765, 10.901, 9.744], [5.022, 13.079, 9.744], [-1.266, 10.899, 9.744], [-0.01, 13.081, 9.742], [3.765, 2.184, 9.743], [5.023, 4.364, 9.744], [6.28, 6.542, 9.742], [-0.008, 4.363, 9.744], [1.305, 7.962, 10.316], [2.566, 10.139, 10.312], [3.823, 12.321, 10.314], [5.081, 14.497, 10.314], [-1.207, 12.318, 10.31], [0.048, 14.499, 10.314], [3.824, 3.603, 10.312], [5.081, 5.784, 10.313], [6.34, 7.96, 10.313], [0.051, 5.782, 10.312], [3.724, 8.018, 10.34], [4.982, 10.197, 10.337], [-1.308, 8.02, 10.34], [-0.049, 10.196, 10.339], [1.208, 12.378, 10.334], [2.466, 14.556, 10.34], [6.241, 3.66, 10.337], [-0.05, 1.482, 10.336], [1.209, 3.66, 10.339], [2.466, 5.841, 10.338], [0.646, 8.345, 12.665], [1.889, 10.531, 12.632], [3.163, 12.702, 12.645], [4.406, 14.894, 12.637], [-1.879, 12.703, 12.62], [1.91, 1.805, 12.66], [3.139, 3.998, 12.62], [4.422, 6.162, 12.65], [5.674, 8.347, 12.641], [-0.627, 6.169, 12.624], [3.237, 8.295, 11.853], [4.494, 10.481, 11.853], [5.755, 12.658, 11.851], [-0.538, 10.476, 11.858], [0.729, 12.66, 11.839], [1.978, 14.835, 11.856], [5.749, 3.946, 11.859], [7.018, 6.118, 11.839], [0.72, 3.939, 11.859], [1.981, 6.125, 11.853], [-0.619, 7.618, 12.644], [0.63, 9.805, 12.647], [1.911, 11.976, 12.609], [3.148, 14.162, 12.647], [4.412, 16.34, 12.618], [0.653, 1.073, 12.618], [1.887, 3.268, 12.644], [3.161, 5.441, 12.627], [4.416, 7.617, 12.644], [5.673, 9.798, 12.617], [1.813, 7.674, 11.853], [3.066, 9.847, 11.836], [4.332, 12.028, 11.852], [5.585, 14.21, 11.845], [-0.702, 12.022, 11.838], [0.559, 14.21, 11.849], [4.322, 3.312, 11.837], [5.589, 5.489, 11.85], [6.848, 7.67, 11.84], [0.554, 5.488, 11.843], [7.705, 16.799, 14.7], [5.366, 13.343, 14.79], [8.736, 10.479, 14.782], [3.587, 9.515, 14.693], [4.32, 19.703, 14.706], [9.6, 20.604, 14.799], [9.355, 18.198, 18.512], [5.191, 16.418, 18.327], [8.552, 13.528, 18.327], [5.169, 10.961, 18.518], [8.516, 8.056, 18.522], [4.346, 6.263, 18.323], [8.841, 15.879, 21.984], [5.067, 13.7, 21.984], [8.422, 10.795, 21.984], [4.648, 8.616, 21.984], [5.487, 18.784, 21.984], [9.26, 20.963, 21.984], [9.051, 18.421, 25.526], [5.277, 16.242, 25.526], [8.632, 13.337, 25.526], [4.858, 11.158, 25.526], [8.212, 8.253, 25.526], [4.438, 6.074, 25.526]]}, "structure_relaxed_by_DFT": {"cell_angstrom": [[7.548, 4.358, 0.0], [-2.516, 13.073, 0.0], [0.0, 0.0, 31.026]], "elements": ["C", "C", "C", "C", "C", "C", "C", "C", "C", "C", "C", "C", "C", "C", "C", "C", "C", "C", "C", "C", "C", "C", "C", "C", "C", "C", "C", "C", "C", "C", "C", "C", "C", "C", "C", "C", "C", "C", "C", "C", "C", "C", "C", "C", "C", "C", "C", "C", "C", "C", "C", "C", "C", "C", "C", "C", "C", "C", "C", "C", "C", "C", "C", "C", "C", "C", "C", "C", "C", "C", "C", "C", "C", "C", "C", "C", "C", "C", "C", "C", "C", "C", "C", "C", "C", "C", "C", "C", "C", "C", "C", "C", "C", "C", "C", "C", "C", "C", "C", "C", "C", "C", "C", "C", "C", "C", "C", "C", "C", "C", "C", "C", "C", "C", "C", "C", "C", "C", "C", "C", "C", "C", "C", "C", "C", "C", "C", "C", "C", "C", "C", "C", "C", "C", "C", "C", "C", "C", "C", "C", "C", "C", "C", "C", "C", "C", "C", "C", "C", "C", "C", "C", "C", "C", "C", "C", "C", "C", "C", "C", "Ba", "Ba", "Ba", "Ba", "Ba", "Ba", "Ba", "Ba", "Ba", "Ba", "Ba", "Ba", "Ba", "Ba", "Ba", "Ba", "Ba", "Ba", "Ba", "Ba", "Ba", "Ba", "Ba", "Ba"], "positions_angstrom": [[1.83, 7.659, 5.502], [3.088, 9.838, 5.502], [4.346, 12.017, 5.502], [5.604, 14.196, 5.502], [-0.686, 12.017, 5.502], [0.572, 14.196, 5.502], [4.346, 3.302, 5.502], [5.604, 5.48, 5.502], [6.862, 7.659, 5.502], [0.572, 5.48, 5.502], [4.442, 7.604, 6.195], [5.7, 9.783, 6.195], [-0.59, 7.604, 6.195], [0.668, 9.783, 6.195], [1.926, 11.962, 6.195], [3.184, 14.141, 6.195], [4.442, 16.32, 6.195], [0.668, 1.068, 6.195], [1.926, 3.247, 6.195], [3.184, 5.425, 6.195], [0.605, 6.915, 5.5], [1.863, 9.094, 5.5], [3.121, 11.272, 5.5], [4.379, 13.451, 5.5], [-1.911, 11.272, 5.5], [-0.653, 13.451, 5.5], [3.121, 2.557, 5.5], [4.379, 4.736, 5.5], [5.637, 6.915, 5.5], [-0.653, 4.736, 5.5], [3.016, 6.975, 6.2], [4.274, 9.154, 6.2], [5.532, 11.333, 6.2], [-0.758, 9.154, 6.2], [0.5, 11.333, 6.2], [1.758, 13.512, 6.2], [3.016, 15.691, 6.2], [6.79, 4.796, 6.2], [0.5, 2.618, 6.2], [1.758, 4.796, 6.2], [-0.063, 7.299, 7.734], [1.195, 9.478, 7.734], [2.453, 11.657, 7.734], [3.711, 13.836, 7.734], [4.969, 16.015, 7.734], [1.195, 0.762, 7.734], [2.453, 2.941, 7.734], [3.711, 5.12, 7.734], [4.969, 7.299, 7.734], [6.227, 9.478, 7.734], [2.553, 7.242, 7.754], [3.811, 9.421, 7.754], [5.069, 11.6, 7.754], [-1.221, 9.421, 7.754], [0.037, 11.6, 7.754], [1.295, 13.778, 7.754], [2.553, 15.957, 7.754], [6.327, 5.063, 7.754], [0.037, 2.884, 7.754], [1.295, 5.063, 7.754], [-1.258, 6.537, 8.259], [0.0, 8.715, 8.259], [1.258, 10.894, 8.259], [2.516, 13.073, 8.259], [3.774, 15.252, 8.259], [0.0, 0.0, 8.259], [1.258, 2.179, 8.259], [2.516, 4.358, 8.259], [3.774, 6.537, 8.259], [5.032, 8.715, 8.259], [1.258, 6.537, 8.259], [2.516, 8.715, 8.259], [3.774, 10.894, 8.259], [5.032, 13.073, 8.259], [-1.258, 10.894, 8.259], [-0.0, 13.073, 8.259], [3.774, 2.179, 8.259], [5.032, 4.358, 8.259], [6.29, 6.537, 8.259], [0.0, 4.358, 8.259], [-1.259, 6.538, 9.909], [-0.0, 8.716, 9.909], [1.256, 10.895, 9.908], [2.516, 13.075, 9.908], [3.773, 15.253, 9.909], [-0.001, 0.001, 9.908], [1.257, 2.18, 9.908], [2.514, 4.358, 9.909], [3.773, 6.538, 9.909], [5.03, 8.716, 9.909], [1.252, 6.541, 9.739], [2.509, 8.719, 9.738], [3.768, 10.899, 9.739], [5.026, 13.077, 9.739], [-1.264, 10.897, 9.739], [-0.006, 13.078, 9.737], [3.768, 2.182, 9.738], [5.026, 4.362, 9.739], [6.283, 6.541, 9.738], [-0.006, 4.361, 9.738], [1.312, 7.958, 10.316], [2.57, 10.136, 10.313], [3.83, 12.317, 10.316], [5.087, 14.494, 10.314], [-1.202, 12.315, 10.313], [0.055, 14.495, 10.314], [3.829, 3.599, 10.311], [5.087, 5.78, 10.316], [6.344, 7.957, 10.313], [0.056, 5.778, 10.313], [3.724, 8.018, 10.342], [4.982, 10.197, 10.341], [-1.306, 8.018, 10.342], [-0.049, 10.195, 10.342], [1.209, 12.376, 10.337], [2.467, 14.555, 10.341], [6.241, 3.66, 10.341], [-0.05, 1.482, 10.338], [1.208, 3.659, 10.342], [2.467, 5.839, 10.34], [0.652, 8.34, 12.648], [1.886, 10.529, 12.608], [3.166, 12.704, 12.632], [4.41, 14.889, 12.617], [-1.878, 12.701, 12.611], [1.91, 1.806, 12.633], [3.144, 3.992, 12.6], [4.421, 6.158, 12.636], [5.669, 8.349, 12.617], [-0.618, 6.169, 12.612], [3.253, 8.283, 11.846], [4.512, 10.473, 11.848], [5.773, 12.647, 11.847], [-0.521, 10.467, 11.852], [0.745, 12.65, 11.836], [1.994, 14.823, 11.847], [5.769, 3.936, 11.851], [7.032, 6.107, 11.839], [0.734, 3.931, 11.851], [1.999, 6.114, 11.845], [-0.594, 7.608, 12.624], [0.648, 9.799, 12.645], [1.92, 11.969, 12.61], [3.165, 14.149, 12.633], [4.428, 16.331, 12.625], [0.666, 1.068, 12.612], [1.902, 3.255, 12.636], [3.178, 5.43, 12.618], [4.425, 7.61, 12.639], [5.683, 9.792, 12.628], [1.818, 7.67, 11.843], [3.071, 9.845, 11.836], [4.336, 12.024, 11.845], [5.591, 14.208, 11.838], [-0.7, 12.019, 11.836], [0.563, 14.206, 11.841], [4.328, 3.309, 11.831], [5.592, 5.485, 11.845], [6.848, 7.67, 11.837], [0.557, 5.485, 11.836], [7.733, 16.806, 14.764], [5.348, 13.345, 14.824], [8.734, 10.503, 14.808], [3.627, 9.513, 14.762], [4.382, 19.744, 14.77], [9.621, 20.582, 14.822], [9.245, 18.289, 18.641], [5.264, 16.329, 18.557], [8.626, 13.42, 18.571], [5.058, 11.029, 18.635], [8.399, 8.132, 18.624], [4.421, 6.15, 18.565], [8.878, 15.861, 22.148], [5.104, 13.682, 22.148], [8.459, 10.777, 22.148], [4.685, 8.598, 22.148], [5.524, 18.766, 22.148], [9.298, 20.945, 22.148], [9.088, 18.403, 25.69], [5.314, 16.224, 25.69], [8.669, 13.319, 25.69], [4.895, 11.14, 25.69], [8.249, 8.235, 25.69], [4.475, 6.056, 25.69]]}, "work_of_adhesion_is_capped": "The calculated work to part is larger than the metal's own work of cohesion, so the work of adhesion is the latter. The work to part is the interface's, and a margin of under about 0.1 J/m² doesn't settle which would break first.", "notes_on_the_results": {"warnings": ["The first layer's atoms have moved sideways against one another by 0.9 Å in rms, so that layer has turned or rearranged under the rest of the film, and the results are for that structure. In PET-MAD this placing takes 1.13 J/m² to part, against a median of 1.10 for all 16.", "The film lies on a thinner slab than the surface energy is for, and wasn't tried on a thicker one."]}, "run_times": ["search of a film's placings with PET-MAD (184 atoms): 121 s on 16 vCPUs (Intel Xeon).", "r²SCAN+rVV10 relaxation of a slab, 5 runs (24 to 184 atoms): 86 to 430 s each on 16 vCPUs (AMD EPYC, Intel Xeon).", "r²SCAN+rVV10 levels of a slab (184 atoms): 85 s on 16 vCPUs (Intel Xeon)."]}